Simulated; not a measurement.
{"formula": "YSF", "space_group": "P4/nmm", "property": "point defect", "of": {"defect": "Br on S's site"}, "method": {"name": "HSE06 supercell at one k-point, with the atoms held where r²SCAN left them after a search in PBEsol, and corrected for its size", "program": "VASP 6.6.1, with our DFT code for the band gap and the permittivities, and pydefect 0.10.1 for the correction", "known_error": "Twenty donors' levels were 0.13 eV from measured ones on average, but the eight deeper than 0.1 eV were 0.3 off and the worst 1.2."}, "notes": ["Charges from +1 to −1 were calculated, in a supercell of 48 atoms whose images lie 10.2 Å apart. There, at one mean-value k-point, away from Γ, VASP relaxed ten defect structures with PBEsol, and then, with r²SCAN, the best at each charge that the defect held. A relaxation stops, often at its first step in the second functional, once it is predicted to gain under 4 meV more in the first or 8 meV in the second, and that gain is counted. One that runs out of steps may have up to 50 meV left. The size correction (after Kumagai and Oba) uses a static permittivity of 14.4 to 16.1 by axis.", "Only the nearest neighbours are listed, so longer bonds may be left out.", "A shallow level's depth isn't the hybrid's own, since the model takes its mass and permittivity from the study in r²SCAN.", "The remaining notes are on the crystal's structure and ground state.", "The gap in r²SCAN is typically 20 to 30% too narrow, by our tests."], "caution": "Some of these results are doubtful; see the notes after them.", "structure": {"origin_choice": 2, "cell": {"a": 3.777, "c": 6.822}, "sites": [["Y", "2c", 0.25, 0.25, 0.227], ["S", "2c", 0.25, 0.25, 0.6457], ["F", "2a", 0.75, 0.25, 0]], "relaxed_in": "r²SCAN", "starting_structure": "a calculated one from the Materials Project"}, "values": {"host_band_gap_eV": 2.28, "stable_charges": [1, 0], "transition_levels": [{"charges": "+1/0", "above_valence_band_eV": 2.26, "below_conduction_band_eV": 0.02, "kind": "shallow donor"}]}, "ground_state": {"method": "r²SCAN", "program": "our DFT code", "energy_above_hull_meV_per_atom": 0, "magnetic_order": "none"}, "notes_on_the_results": {"notes": ["VASP then ran HSE06 on two of the defect's structures and on the perfect cell, with the atoms held. Those are the states that were stable in r²SCAN or might become so, and the hybrid hasn't tested any other charge. The valence-band top is the perfect cell's highest level, moved by r²SCAN's step from its k-point to the true top, and the gap of 2.3 eV is HSE06's by our DFT code.", "As the Fermi level rises through the gap, the defect's charge goes from +1 to 0. (+1/0) is shallow: no deeper state of its electron was found, and a hydrogen-like model with a calculated band mass of 0.41 free-electron masses binds it by roughly 0.023 eV. No negative state was found to be stable in the gap.", "Counting from the valence-band top, the study from r²SCAN's energies, in the same gap, has (+1/0) shallow, about 0.023 eV from the conduction-band bottom by a hydrogen-like model.", "At a charge of +1, it has 5 Y at 2.92 to 2.98 Å, 4 F at 3.06 Å and 4 S at 3.29 Å, where S had 5 Y at 2.81 to 2.86 Å, 4 F at 3.07 Å and 4 S at 3.33 Å.", "In HSE06 some of the charge is in a band at a charge of 0, so that state is left out.", "At a charge of −1 the extra electrons spread widely from each of the search's usual starting structures that settled in PBEsol, whose conduction band lies too low. So four distorted starting structures were relaxed again at a k-point where that band lies 0.84 eV higher. None gave a settled structure with those electrons localised in the gap. A DX centre isn't ruled out.", "These further numbers aren't settled. A state at a charge of 0 isn't counted, since some of the charge is in a band. If it is counted, then by HSE06's own states, at +1 and 0, (+1/0) lies 0.57 eV inside the conduction band. The energy of so spread an electron depends on the cell. At its one k-point, the perfect crystal's lowest empty level lies 0.91 eV above the conduction-band bottom, and the electron gains up to 0.17 eV by exchange with itself.", "The remaining notes are on the crystal's structure and ground state.", "Only estimates put some other structures of this formula higher, so one may still be lower. They rest partly on a stored DFT result in our DFT code's r²SCAN, and partly on a structure that a learned potential relaxed, and DFT didn't."]}, "run_times": {"this_property": ["Our DFT code, r²SCAN single point (6 atoms, 100 k-points): 4 s on 4 vCPUs (AMD EPYC).", "Our DFT code, HSE06 single point (6 atoms, 108 k-points): 10 s on 16 vCPUs (AMD EPYC).", "Our DFT code, r²SCAN single point with band energies (6 atoms, 216 k-points, bands at 4 k-points): 6 s on 4 vCPUs (AMD EPYC).", "Our DFT code, r²SCAN DFPT Γ-point phonons, permittivity and Born charges with their ground state (6 atoms, 150 k-points, further k-points of its own for the field's response): 30 s on 4 vCPUs (AMD EPYC).", "pydefect, finite-size charge corrections, 10 runs: 2 s each on 4 vCPUs, summing to 20 s.", "Its runs, timed or not, include those on the perfect crystal, and the semilocal search for the defect's structures."]}}